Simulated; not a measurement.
{"formula": "Sc5Sb4S", "space_group": "I4/mmm", "property": "Mössbauer parameters", "of": {"nucleus": "121Sb"}, "method": {"name": "r²SCAN", "program": "dft", "known_error": "In our tests its isomer shifts missed 16 measured ones by 0.5 mm/s on average, and its quadrupole couplings missed 83 measured ones of various elements, three of them Sb's, by 10% in the median."}, "notes": ["The parameters are for atoms at rest. Velocities are for the γ ray of 37.13 keV. The coupling is eQVzz, for the ground level's tabulated quadrupole moment Q of −543 mb (Stone, IAEA, INDC(NDS)-0833, 2021). A site's number counts its element's sites in the structure's order.", "The isomer shift is against InSb, from the density at the nucleus by a straight line that is fitted to the measured shifts of 16 sites. In our tests that line put InSb itself at +0.47 mm/s, and not at zero. How well it ranks similar crystals hasn't been tested.", "Spin–orbit coupling is left out, which can move the gradients at and beside Sb. In our tests it moved some heavy elements' by next to nothing, and Bi's in Bi₂Se₃ by over half."], "structure": {"cell": {"a": 4.088, "c": 28.708}, "sites": [["Sc", "2a", 0, 0, 0], ["Sc", "4e", 0, 0, 0.2011], ["Sc", "4e", 0, 0, 0.4087], ["Sb", "4e", 0, 0, 0.0985], ["Sb", "4e", 0, 0, 0.3035], ["S", "2b", 0, 0, 0.5]], "relaxed_in": "r²SCAN", "starting_structure": "a calculated one from the Alexandria database"}, "values": {"sites": {"Sb1": {"isomer_shift_mm_per_s": 1.35, "quadrupole_coupling_mm_per_s": 0.83, "Vzz_1e21_V_per_m2": -1.89, "asymmetry": 0, "Vzz_axis": "along c (towards a neighbouring Sc)"}, "Sb2": {"isomer_shift_mm_per_s": 1.3, "quadrupole_coupling_mm_per_s": -1.46, "Vzz_1e21_V_per_m2": 3.33, "asymmetry": 0, "Vzz_axis": "along c (towards a neighbouring Sc)"}}, "mean_isomer_shift_mm_per_s": 1.32}, "ground_state": {"method": "r²SCAN", "program": "dft", "energy_above_hull_meV_per_atom": 52, "magnetic_order": "none"}, "notes_on_the_results": {"notes": ["By Löwdin's projections, Sb1's valence shell holds 1.59 s and 4.08 p electrons, of which the p orbital along the axis of Vzz holds 1.37 electrons, and the two across it 1.35 each on average; Sb2's valence shell holds 1.60 s and 4.08 p electrons, of which the p orbital along the axis of Vzz holds 1.36 electrons, and the two across it 1.36 each on average. These counts move charge from anions to cations, so they compare only between sites with like neighbours, and to about 0.03 electron. In our tests an imbalance of under 0.2 electron followed the gradient poorly. In a few test crystals an s electron was worth about −19 mm/s of shift, and a p electron +1."]}, "run_times": {"this_property": ["r²SCAN single point with electric field gradients, 2 runs (10 atoms): 13 s (1,024 k-points) and 14 s (1,600 k-points) on 16 vCPUs (AMD EPYC).", "r²SCAN single point (10 atoms, 400 k-points): 22 s on 4 vCPUs (AMD EPYC).", "Together these used 8.7 vCPU-minutes."]}}